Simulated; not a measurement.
{"material": "ZnO with Na on 8.33% of the cation sites and In on 8.33% of the cation sites, stress-free", "wanted": "its permittivity, stiffness and piezoelectric constants", "series": ["ZnO with 4 Na on cation sites and 4 X on cation sites, in a cell of 48 formula units, stress-free: the element X changes", "ZnO with n Na on cation sites and n In on cation sites, in a cell of 48 formula units, stress-free: the number n changes"], "method": "Plane-wave PAW DFT in our DFT code, at 0 K, in a neutral periodic cell of 48 formula units, Zn40Na4In4O48, with a smooth cutoff centred at 570 eV (510 in HSE06). Structures were searched with the learned potential PET-MAD, and relaxed on the forces of r²SCAN+rVV10. The cations are in one fixed quasi-random arrangement. The cell's a and c are relaxed, and it keeps its hexagonal shape. Values in r²SCAN, PBEsol, LDA and HSE06 are each relaxed again in that functional, on its own lattice. Gaps are between the last filled and the first empty level on four k-points that include Γ, after a search for lower electronic states. Optical permittivities and Born charges are by perturbation theory, on k-points that our DFT code refines. The ions' harmonic response, the stiffness and the Berry phases are by finite differences on a shifted 2×2×2 k-mesh, and in HSE06 on those four points.", "definitions": "Permittivities are relative and at fixed strain, stiffnesses are at fixed field, and piezoelectric constants are the proper ones. All are those of one domain, with no part from moving walls, hopping defects or a change of phase. Axis 3 is c, from a cation to the anion that it bonds along c, and the tensors are averaged about it. d33f = e33/C33 and e31f = e31 − e33·C13/C33 are a clamped film's, kt² = e33²/(e33² + ε₀·ε33·C33), and the sound speed is the longitudinal one at open circuit. The effective polar frequency is that at which one vibration with all the Born charges' strength would give the ions' part of the permittivity. The shifts are means along axis 3, for a field or a strain along it, and linearity is tested only there. Coordinations are Hoppe's effective ones.", "known_errors": ["Mean errors of r²SCAN+rVV10 against measurements at room temperature, with marks that were set beforehand: undoped wurtzites' stiffness, 5% on 15 values (mark 10%); undoped wurtzites' piezoelectric constants, 17% on 6 values (mark 20%); undoped wurtzites' static permittivity, 8% on 5 values (mark 15%); d33 in wurtzite alloys other than AlScN, 57% on 4 values (mark 30%), which misses; their gain in d33, 37% on 6 changes with doping (mark 50%); wurtzites' optical permittivity, 12% on 11 values (mark 10%) and 37% on 5 changes with doping (mark 50%), which misses.", "For ZnO and its alloys alone, the sizes were off by these amounts: static permittivity +12 to +18% (2 values); constants e +9 to +43% (3 values); constants d +71 to +122% (2 values); stiffness −19 to +14% (5 values); optical permittivity +13 to +20% (7 values).", "Most alloys' measured values are films' or resonators', and laboratories differ by up to about half, so that error may not all be the method's. Strained films, GaN's piezoelectric constants and hosts other than AlN, GaN and ZnO weren't checked against measurements.", "Against denser k-meshes, in three alloys, the semilocal permittivities, stiffnesses and e33 moved by 0.2% at most, and the shears' e by under 2%.", "In 8 polar cells VASP, along our DFT code's patterns of shifts, differed on average by 12.6% in the ions' part of ε33, 1.2% in e33 and 0.3% in C33.", "In 12 nitride alloys, the standard deviation between two or three quasi-random arrangements was 0 to 8% in e33, 1 to 12% in d33f and 0 to 5% in ε33."], "doubts": ["Some of these results are doubtful; see the notes after them."], "phases": {"wurtzite": {"static_permittivity_33": {"r²SCAN+rVV10": 10.16, "r²SCAN": 10.26, "PBEsol": 11.65, "LDA": 10.94, "HSE06": 9.6}, "static_permittivity_11": {"r²SCAN+rVV10": 9.09, "r²SCAN": 9.15, "PBEsol": 10.66, "LDA": 10.06, "HSE06": 8.37}, "optical_permittivity_33": {"r²SCAN+rVV10": 4.54, "r²SCAN": 4.48, "PBEsol": 5.63, "LDA": 5.45, "HSE06": 3.75}, "optical_permittivity_11": {"r²SCAN+rVV10": 4.5, "r²SCAN": 4.43, "PBEsol": 5.66, "LDA": 5.47, "HSE06": 3.7}, "e33_C_per_m2": {"r²SCAN+rVV10": 1.44, "r²SCAN": 1.36, "PBEsol": 1.31, "LDA": 1.4, "HSE06": 1.22}, "e31_C_per_m2": {"r²SCAN+rVV10": -0.66, "r²SCAN": -0.62, "PBEsol": -0.62, "LDA": -0.67, "HSE06": -0.56}, "e15_C_per_m2": {"r²SCAN+rVV10": -0.52, "r²SCAN": -0.49, "PBEsol": -0.48, "LDA": -0.53, "HSE06": -0.42}, "d33_pm_per_V": {"r²SCAN+rVV10": 18.6, "r²SCAN": 16.7, "PBEsol": 16.1, "LDA": 16.4, "HSE06": 13.6}, "d31_pm_per_V": {"r²SCAN+rVV10": -8.5, "r²SCAN": -7.7, "PBEsol": -7.6, "LDA": -7.8, "HSE06": -6.1}, "d15_pm_per_V": {"r²SCAN+rVV10": -15.4, "r²SCAN": -13.8, "PBEsol": -14.6, "LDA": -15.3, "HSE06": -10.8}, "d33f_pm_per_V": {"r²SCAN+rVV10": 8.25, "r²SCAN": 7.82, "PBEsol": 7.6, "LDA": 7.4, "HSE06": 7.02}, "e31f_C_per_m2": {"r²SCAN+rVV10": -1.53, "r²SCAN": -1.41, "PBEsol": -1.36, "LDA": -1.49, "HSE06": -1.21}, "thickness_coupling_kt2_percent": {"r²SCAN+rVV10": 11.6, "r²SCAN": 10.5, "PBEsol": 8.8, "LDA": 9.6, "HSE06": 9.1}, "C33_GPa": {"r²SCAN+rVV10": 174, "r²SCAN": 174, "PBEsol": 172, "LDA": 189, "HSE06": 174}, "C11_GPa": {"r²SCAN+rVV10": 187, "r²SCAN": 186, "PBEsol": 179, "LDA": 196, "HSE06": 188}, "C12_GPa": {"r²SCAN+rVV10": 120, "r²SCAN": 115, "PBEsol": 110, "LDA": 124, "HSE06": 108}, "C13_GPa": {"r²SCAN+rVV10": 106, "r²SCAN": 101, "PBEsol": 97, "LDA": 110, "HSE06": 93}, "C44_GPa": {"r²SCAN+rVV10": 34, "r²SCAN": 35, "PBEsol": 33, "LDA": 34, "HSE06": 39}, "sound_speed_along_c_km_per_s": {"r²SCAN+rVV10": 5.95, "r²SCAN": 5.93, "PBEsol": 5.84, "LDA": 6.02, "HSE06": 5.92}, "gap_eV": {"r²SCAN+rVV10": 0.82, "r²SCAN": 0.86, "PBEsol": 0.39, "LDA": 0.43, "HSE06": 2.06}, "lattice_constants_A": {"r²SCAN+rVV10": [3.288, 5.221], "r²SCAN": [3.298, 5.239], "PBEsol": [3.291, 5.246], "LDA": [3.249, 5.181], "HSE06": [3.31, 5.255]}, "what_explains_them_in_r²SCAN+rVV10": {"c_over_a": 1.588, "mean_u": 0.3855, "least_and_most_buckling_of_a_column_A": [0.33, 0.68], "volume_per_cation_site_A3": 24.43, "density_g_per_cm3": 5.57, "by_element": {"Zn": {"coordination": 3.9, "bond_A": 1.968, "bader_charge_e": 1.28, "born_charge_11_33_e": [2.09, 2.11], "shift_against_O_pm_per_MV_per_cm": 0.35, "shift_against_O_pm_per_percent_of_strain": 1.33}, "Na": {"coordination": 3.9, "bond_A": 2.207, "bader_charge_e": 0.86, "born_charge_11_33_e": [1.01, 1.09], "shift_against_O_pm_per_MV_per_cm": 0.27, "shift_against_O_pm_per_percent_of_strain": 2.07}, "In": {"coordination": 4.1, "bond_A": 2.074, "bader_charge_e": 1.84, "born_charge_11_33_e": [2.92, 3.0], "shift_against_O_pm_per_MV_per_cm": 0.51, "shift_against_O_pm_per_percent_of_strain": 1.91}, "O": {"coordination": 3.8, "bond_A": 1.986, "bader_charge_e": -1.29, "born_charge_11_33_e": [-2.07, -2.1]}}, "largest_shear_stress_that_the_held_shape_leaves_GPa": 0.2, "effective_polar_frequency_11_33_per_cm": [384, 353], "ions'_part_of_the_permittivity_33": {"linear": 5.61, "between fields of ±1 MV/cm": 5.61}, "with_the_ions_clamped": {"e33_C_per_m2": -0.55, "C33_GPa": 284}, "ions'_part_of_e33_C_per_m2": {"linear": 1.99, "between strains of ±0.5%": 1.99}}}}, "changes": {"from": "ZnO, stress-free", "the wurtzite phase's static permittivity along c": {"r²SCAN+rVV10": 0.64, "r²SCAN": 0.61, "PBEsol": 0.79, "LDA": 0.83, "HSE06": 0.56, "methods_agree_on_the_sign": "yes"}, "the wurtzite phase's e33, in C/m²": {"r²SCAN+rVV10": 0.11, "r²SCAN": 0.1, "PBEsol": 0.06, "LDA": 0.08, "HSE06": 0.06, "methods_agree_on_the_sign": "yes"}, "the wurtzite phase's d33 with its plane clamped, in pm/V": {"r²SCAN+rVV10": 2.3, "r²SCAN": 2.11, "PBEsol": 1.85, "LDA": 1.89, "HSE06": 1.72, "methods_agree_on_the_sign": "yes"}, "the wurtzite phase's thickness coupling kt², in %": {"r²SCAN+rVV10": 3.0, "r²SCAN": 2.7, "PBEsol": 1.9, "LDA": 2.1, "HSE06": 2.0, "methods_agree_on_the_sign": "yes"}, "the wurtzite phase's C33, in GPa": {"r²SCAN+rVV10": -49, "r²SCAN": -47, "PBEsol": -45, "LDA": -50, "HSE06": -45, "methods_agree_on_the_sign": "yes"}}, "r²SCAN+rVV10_structure_of_the_wurtzite_phase": {"cell_A": [[9.863, 0.0, 0.0], [0.0, 11.389, 0.0], [0.0, 0.0, 10.441]], "fractional_positions": {"Zn": "0.9989 0.0007 0.9957; 0.1661 0.2454 0.9958; 0.0031 0.1614 0.2515; 0.1630 0.4058 0.2516; 0.9996 0.9989 0.5003; 0.1641 0.2459 0.5038; 0.9992 0.1650 0.7490; 0.1650 0.4110 0.7521; 0.0057 0.5018 0.9946; 0.1569 0.7584 0.9952; 0.0007 0.6713 0.2585; 0.1644 0.9274 0.2500; 0.9954 0.5014 0.5134; 0.1606 0.7572 0.5041; 0.0009 0.6667 0.7485; 0.1641 0.9191 0.7475; 0.3326 0.0001 0.9924; 0.5008 0.2477 0.9987; 0.3319 0.1681 0.2452; 0.5019 0.4045 0.2461; 0.5017 0.2441 0.4983; 0.3344 0.1628 0.7488; 0.3295 0.4907 0.0046; 0.5026 0.7531 0.9902; 0.5006 0.9321 0.2514; 0.5008 0.7576 0.5099; 0.4980 0.9193 0.7465; 0.8329 0.2457 0.9916; 0.6665 0.1585 0.2513; 0.6686 0.9977 0.5007; 0.8334 0.2438 0.5074; 0.6642 0.1648 0.7462; 0.8350 0.4140 0.7592; 0.6649 0.4988 0.9904; 0.8387 0.7517 0.9911; 0.8370 0.9239 0.2517; 0.6716 0.4980 0.5169; 0.8380 0.7542 0.5093; 0.6699 0.6697 0.7516; 0.8355 0.9176 0.7487", "Na": "0.3337 0.0068 0.4957; 0.5018 0.4088 0.7587; 0.3302 0.6717 0.7717; 0.6665 0.0011 0.9897", "In": "0.3264 0.6710 0.2238; 0.3328 0.4979 0.4983; 0.8389 0.4116 0.2473; 0.6714 0.6758 0.2551", "O": "0.9987 0.0028 0.1861; 0.1615 0.2479 0.1863; 0.9981 0.1671 0.4401; 0.1526 0.4160 0.4399; 0.9980 0.0034 0.6879; 0.1646 0.2470 0.6923; 0.9998 0.1670 0.9393; 0.1663 0.4134 0.9443; 0.0081 0.5058 0.1905; 0.1504 0.7609 0.1895; 0.9965 0.6620 0.4442; 0.1506 0.9114 0.4320; 0.9992 0.4976 0.6995; 0.1516 0.7575 0.6873; 0.0028 0.6638 0.9402; 0.1645 0.9189 0.9409; 0.3318 0.0024 0.1880; 0.5049 0.2437 0.1912; 0.3304 0.1941 0.4276; 0.5131 0.4184 0.4380; 0.3295 0.9986 0.7055; 0.4983 0.2316 0.6807; 0.3333 0.1686 0.9429; 0.4979 0.4179 0.9715; 0.3316 0.4887 0.2087; 0.5047 0.7618 0.1881; 0.3331 0.6731 0.4308; 0.5164 0.9090 0.4339; 0.3183 0.4954 0.6894; 0.5135 0.7541 0.6916; 0.3280 0.6634 0.0012; 0.4828 0.9079 0.9337; 0.6714 0.9980 0.2002; 0.8347 0.2416 0.1872; 0.6711 0.1662 0.4406; 0.8342 0.4140 0.4457; 0.6702 0.9987 0.6905; 0.8349 0.2517 0.6939; 0.6661 0.1860 0.9307; 0.8369 0.4185 0.9544; 0.6647 0.5014 0.1925; 0.8427 0.7543 0.1872; 0.6703 0.6636 0.4507; 0.8351 0.9138 0.4410; 0.6843 0.5065 0.6986; 0.8359 0.7503 0.6945; 0.6688 0.6663 0.9489; 0.8507 0.9086 0.9333"}}, "notes_on_the_results": {"doubts": ["In PBEsol and LDA the wurtzite phase's gap is under 0.6 eV, where a functional's error in the gap can weigh heavily on the responses."]}, "run_times": ["one phase's search with PET-MAD, and its r²SCAN+rVV10 relaxations in our DFT code, 2 runs (96 atoms): 99 to 247 s each on 8 vCPUs (AMD EPYC, Intel Xeon).", "r²SCAN+rVV10 relaxations and responses to fields and strains, for 1 phase, in our DFT code (96 atoms): 4,257 s on 16 vCPUs (AMD EPYC).", "the phases relaxed again in r²SCAN, in our DFT code, with steps from PET-MAD (96 atoms): 45 s on 8 vCPUs (AMD EPYC).", "r²SCAN relaxations and responses to fields and strains, for 1 phase, in our DFT code (96 atoms): 5,681 s on 16 vCPUs (Intel Xeon).", "the phases relaxed again in PBEsol, in our DFT code, with steps from PET-MAD (96 atoms): 66 s on 8 vCPUs (Intel Xeon).", "PBEsol relaxations and responses to fields and strains, for 1 phase, in our DFT code (96 atoms): 2,610 s on 16 vCPUs (AMD EPYC).", "the phases relaxed again in LDA, in our DFT code, with steps from PET-MAD (96 atoms): 53 s on 8 vCPUs (Intel Xeon).", "LDA relaxations and responses to fields and strains, for 1 phase, in our DFT code (96 atoms): 2,492 s on 16 vCPUs (Intel Xeon).", "HSE06 relaxations and responses to fields and strains, for 1 phase, in our DFT code (96 atoms): 11,463 s on 16 vCPUs (AMD EPYC)."]}